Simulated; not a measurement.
{"film": "Mo", "face": "Mo(110)", "precursor": "MoO2(acac)2", "co_reactants": ["HCOOH"], "abbreviations": {"Hacac": "acetylacetone (enol), C5H8O2", "acac": "acetylacetonate, C5H7O2"}, "about": "A calculated cycle of thermal atomic layer deposition (ALD), in growth on one face of the film itself, so it says nothing of nucleation on another material. Its values are calculated, and use a measurement only where they say so. The precursor and the process may never have been tried, and volatility wasn't calculated. * marks an adsorbed species, (g) a gas and (s) a solid. Formulas show which atoms are joined, and no multiple bonds.", "caveat": "In rev-vdW-DF2's tests of this slab with Cl, CO and an adatom, a finer k-mesh than the energies' moved an energy of adsorption by up to 0.03 eV (1.5%), a wider cell (where the site was the same) by 0.02 eV (0.8%), and more held layers by 0.02 eV (0.9%), where the percentages are of those energies' mean size.", "series": ["Thermal ALD on Mo(110) with HCOOH, in which the metal's precursor changes", "Thermal ALD on Mo(110) from MoO2(acac)2, in which the co-reactant changes", "Thermal ALD from MoO2(acac)2 and HCOOH, in which the film or its face changes"], "conditions": "MoO2(acac)2 at 10 Pa for 2 s, then HCOOH at 100 Pa for 10 s, each followed by 5 s in vacuum.", "method": {"slab": "The slab was cut from the crystal at rev-vdW-DF2's lattice (a = 3.149 Å), and is 6.7 Å thick, with its lowest 50% of atoms held.", "dft": "Plane-wave PAW DFT in our DFT code. Each adsorbed fragment and each step was calculated alone on a slab about 11 to 14 Å wide. Learned potentials proposed poses and paths, and rev-vdW-DF2 gave the structures and the adsorbates' harmonic vibrations. r²SCAN+rVV10, optB88-vdW and RPBE are single points on those. optB88-vdW is close kin to rev-vdW-DF2, so their agreement shows little. RPBE has no dispersion, and can leave a molecule unbound on those structures, which acts as a false barrier to its landing, so its kinetics means little for bulky precursors.", "network": "The steps were listed by rule: the loss of each ligand, the scissions of small fragments, chosen transfers of H and of ligands, and the ways to volatile products. A step outside that list may be faster. A metal complex or silane that any of our cycles doses is taken only in the pose in which it lands, even where a step makes it on the face. Some have a form that is lower by 0.2 to about 2 eV, so such a step can be far too slow. A larger ligand breaks down only by the one or two routes that a rough search with the learned potential PET-MAD found easiest, and takes H in one order. That choice matters: for one Ru precursor, adding other cycles' carbon fragments cut the growth 7 to 600 times, and the precursor's own deposition thousands of times.", "rates": "Harmonic transition-state theory, on the adsorbates' own modes less a saddle's lowest, with those under 50 cm⁻¹ raised to that, and ideal gases with their full entropy. There's no tunnelling, and equivalent paths count once. Diffusion and a molecule's landing in its adsorbed state are assumed to have no barrier. An atom joins or leaves a solid, with no barrier, as a bare adatom. On a flat face a lone one usually lies well above the solid, so the last ligand may leave more easily at a real step or island. A metal atom can also do so with one of the face's O, as at a kink, and in a further run with one halogen. Either can give etching, which may or may not be real. Where DFT's layers of a compound film's own elements, or of Al or Zn, gather into islands, atoms also pass straight between those and the solids, which can speed etching as well as growth, though a step's values are a lone adatom's. Other atoms first have to leave theirs.", "simulation": "Our own mean-field rate equations, with 15 sites a nm² and nothing fitted to measurements, ran from the clean face for up to 100 cycles. Residues can go on building up for thousands, so even a growth that isn't marked as still changing may later fall, or stop. By-products never return, one with a metal, Si or B but no C or H leaves no faster than its vapour pressure in that functional allows (where it isn't also a reactant, and the calculated solids and 100 Pa of O2 can make it up; RPBE's is often many powers of ten above the others', and can give false etching), and the face keeps its structure. In a cycle, residues stay on top and block the face, and a solid that their chemical potentials favour is only noted. The precursor was also run by itself, on the steps that all its cycles on this face share, and once more with its metal's carbides, nitrides, oxides and phosphides free to grow and one atomic layer of the film within reach. Any carbon of its own can also become graphite, with no barrier, in a third such run, and in no other. In those three its own O, and its N except on a nitride, are crowded as its other fragments are. No other solid has a surface of its own, so the model can miss the growth of an oxide that ends a real window. The cycles ended sooner only where they repeated exactly, or were very slow to integrate. Any others are marked as still changing if their deposit varied by over 5% plus 0.005 atoms a nm² in the last 30, unless they swing. A swing's mean can depend on the time steps. Bare foreign adatoms that are under 1e-20 a site name no solid, unless the face also holds islands of them, or bare carbon chains.", "crowding": "A fragment's binding weakens as in DFT's layers of it, or of one with the same two or more atoms other than H, and steeply beyond the densest, which a small cell can make too sharp for a large ligand. Any other, and NH3, is raised by the layer's spreading pressure times its van der Waals footprint, and if it's volatile by at most its binding. Any attraction in DFT's layers is left out, unless single atoms gather into islands. A gas with a calculated vapour pressure counts as volatile above 1e-4 Pa, a sharp switch that can itself start or stop the growth. Only this cycle's own layers lend their curves, so another cycle on this face may crowd the same fragment differently. A molecule that may lie on top of the layer takes almost no room, so one that evaporates slowly can pile up past a layer. A metal complex's saddle is raised as its reactants are, and any other by the mean of its two sides. There are no hydrogen bonds between unlike species, so NH3 and H2O are hindered too much. In 5678 of our rev-vdW-DF2 calculations of a fragment or a saddle in a layer of another, made after this rule was chosen, the mean rise was 0.52 eV, and 0.80 eV by this rule, whose mean error was 0.50 eV (77% of the rises' mean size). 40% of those layers were of O, CO, Cl or F, and 75% on pure metals. A full layer can jam, since a step's products need their whole size in it, which can give a false lack of growth. Growth can be very sensitive to those sizes: making one residue 7% smaller cut one cycle's a hundredfold, and giving fragments that differ only in H their own sizes, in place of one, moved some onsets by over 200 K, in several functionals alike. The model also assumes that H crowds only H, that bare metal atoms crowd only each other, that a co-reactant's own O, N, halogen, Si, B, Al or Zn species crowd only each other (but for O beside a halide or oxide precursor), and that all the rest crowd each other. In DFT's layers those groups do crowd each other. The assumption stands in for a real layer's defects and for reactions on top of it, so the groups' amounts can add up to more than a real face holds. One further run has a single group. Where a layer was calculated in two cells, and its lone fragment binds more strongly in the wider one than in the narrower, that gain is left out, as is any smaller repulsion."}, "checks_against_measurements": ["This model missed our pass mark against published processes (70% of each outcome right, and temperatures within 50 K, better than guessing their median and 75% in order). So did an earlier version, whose cases guided its changes. It ran at its own doses, on flat faces, and is fitted to no case, but wasn't built blind to any. Growth counted, self-limited or not, at any temperature that the paper tried, unless one foreign solid stayed favoured. The figures are rev-vdW-DF2's. Its new cases are too few for a pass. Of 6 processes that grew the metal, it grew it in 3, but all of those are just old cases with one more dose. In 6 that grew an oxide or a nitride, it grew no metal, but nothing else either. For 7 precursors, its temperatures of decomposition were a mean 219 K from the published ones (42% of the absolute temperature; +162 K with its sign), or 120 K (23%; +40 K) if their carbon can become graphite, against 85 K for guessing their median. Many of the published ones are only upper bounds, and one is disputed. On the old cases, which are no test of the changes, it grew the metal in 19 of the 24 that did (RPBE in 4, and rev-vdW-DF2 in 2 if every adsorbate crowds every other), and wrongly in 3 of the 11 that didn't. It was off by 78 K (16%; +58 K) in 18 lowest reported temperatures of growth, against 47 K for guessing, and by 267 K (50%; +255 K) in 8 of decomposition, or 126 K (24%; +37 K) with graphite, against 86 K. Temperatures outside 50 to 650 °C count as those ends, and without graphite 9 of the 15 precursors didn't decompose below 650 °C. Most of the processes that grew the metal burn the ligands of Ru, Rh or Ir, and none confirms the model's growth from a chloride, or of a silicide or an aluminide.", "Every one was too far uphill in every method, so the methods' spread doesn't show this error. VASP repeated three of them in all but RPBE, and was a further 0.05 to 0.36 eV uphill (2% to 13% of the error). In rev-vdW-DF2, 93 differences between them of over 0.3 eV (5.1 on average) were 15% off, and 95% had the right sign. So rev-vdW-DF2 missed our pass mark (0.5 eV and 15%). For 3 that burn two precursors' ligands, the mean absolute error was 5.53 eV (8.9% of the mean size) in rev-vdW-DF2, 4.46 (7.1%) in r²SCAN+rVV10, 5.67 (9.1%) in optB88-vdW and 4.88 (7.8%) in RPBE. So rev-vdW-DF2 missed our pass mark (the same).", "Against 15 barriers of small molecules on Ru, Rh, Ir and NiAl, derived from measurements (three are those of functionals that match molecular beams, one of them RPBE), the mean absolute error was 0.41 eV (46% of the mean size) in rev-vdW-DF2, 0.50 (55%) in r²SCAN+rVV10, 0.35 (39%) in optB88-vdW and 0.16 (18%) in RPBE. On average rev-vdW-DF2 put the 7 from the gas 0.56 eV (77%) too low, the 5 splittings on the surface 0.29 eV (31%) too low and the 3 recombinations 0.28 eV (22%) too high. In rev-vdW-DF2, 29 differences between them of over 0.2 eV (0.87 on average) were 58% off, and 86% had the right sign. So rev-vdW-DF2 missed our pass mark (0.2 eV and 25%, with differences under 50% off and 85% right in sign). RPBE met it. Trends between faces are barely tested. No measured case had a halogen, a precursor or a large ligand, or was on Mo or a silicide.", "Against 9 binding energies of H, O and small molecules on Ru, Rh and Ir, derived from measurements, the mean absolute error was 0.33 eV (29% of the mean size) in rev-vdW-DF2, 0.49 (43%) in r²SCAN+rVV10, 0.33 (29%) in optB88-vdW and 0.29 (25%) in RPBE. In rev-vdW-DF2, all of them were too strong. RPBE's error is mostly that of NH₃ and two alkanes, which it binds too weakly or not at all. In rev-vdW-DF2, 7 differences between them of over 0.2 eV (0.61 on average) were 25% off, and 100% had the right sign. So rev-vdW-DF2 missed our pass mark (0.2 eV and 25%, with differences under 50% off and 85% right in sign). Trends between faces are barely tested. No measured case had a halogen, a precursor or a large ligand, or was on Mo or a compound."], "this_network": {"fragments": 99, "steps": {"with a saddle": 185, "with no saddle on their lowest proposed path": 1, "with an estimated top": 8}, "layers": 12}, "how_steps_are_given": "Each functional's list is the reaction energy and the barrier (electronic, in eV), and log10 of the rate constant per second at 200, 300 and 400 °C. All are for the bare face, and count from reactants that lie apart, so crowding changes them. A rate is the constant times each reactant's coverage, and a landing's is for one site at its dose's pressure. The bonds and the prefactor are rev-vdW-DF2's, and the prefactor goes with the electronic barrier at 300 °C. The lists of fastest steps rank only scissions, chosen transfers and desorption, and not additions or most other reverse steps, which may be faster.", "cycle": {"simulation": "rev-vdW-DF2's at 400 °C", "outcome": "no growth of Mo, with solid MoO2 favoured", "route": "A closed route for one unit of film, which doesn't run at any useful rate. It's pieced together from the commonest steps in any of that simulation's cycles, with a preference for taking up a co-reactant and for ordinary by-products.", "net": {"reaction": "MoO2(acac)2(g) + 1/3 HCOOH(g) → Mo(s) + 11/3 CH3CHO(g) + 3 CO(g)", "electronic energy, and free energy at 200, 300 and 400 °C with each gas at 1 bar, in eV": {"rev-vdW-DF2": [6.67, 1.94, 1.05, 0.18], "r²SCAN+rVV10": [7.21, 2.48, 1.59, 0.72], "optB88-vdW": [6.75, 2.02, 1.13, 0.26], "RPBE": [5.1, 0.36, -0.52, -1.4]}, "agreement": "The functionals disagree on the sign at 300 °C, where they differ by up to 2.11 eV, or 197% of its mean size.", "by_other_methods": {"about": "Enthalpy at 298 K, partly from measurement. The gases and the solid's free atoms are in each method, in Gaussians, with rev-vdW-DF2's vibrations. The atoms condense by their elements' measured enthalpies of sublimation (CRC Handbook, 2000), and a compound forms from its elements in rev-vdW-DF2. It has no spin–orbit coupling, whose lowering of a heavy atom would put deposition further downhill. No rate or simulation uses it. Against the tabulated enthalpies of 12 reductions of gaseous halides and oxides by H₂, the mean absolute error was 0.46 eV (20% of the mean size) in ωB97M-V, 0.55 (23%) in ωB97M(2) and 0.35 (15%) in CCSD(T). So ωB97M-V missed our pass mark (0.5 eV and 15%). On the 26 reactions by which the slabs' methods were checked, the mean absolute error was 0.72 eV (21% of the mean size) in ωB97M-V, 0.85 (25%) in ωB97M(2) and 0.32 (9.4%) in CCSD(T). On the 3 that burn ligands, the mean absolute error was 1.68 eV (2.7% of the mean size) in ωB97M-V, 1.68 (2.7%) in ωB97M(2) and 0.32 (2.1%) in CCSD(T) (on the 1 that gave a value). No scored case had Rh or Ir.", "enthalpy_at_25_°C_eV": {"CCSD(T)": 4.03, "ωB97M-V": 3.67, "ωB97M(2)": 4.55}}}, "doses": [{"dose": "MoO2(acac)2", "sum": "MoO2(acac)2(g) + 2/3 H* → Mo(s) + 11/3 CH3CHO(g) + 4/3 C2* + 7/3 O*", "steps": [{"step": "MoO2(acac)2(g) → MoO2(acac)2*", "rev-vdW-DF2": [-6.0, 0.0, 3.7, 3.6, 3.6], "r²SCAN+rVV10": [-6.67, 0.0, 3.7, 3.6, 3.6], "optB88-vdW": [-5.95, 0.0, 3.7, 3.6, 3.6], "RPBE": [-2.74, 0.0, 3.7, 3.6, 3.6]}, {"step": "MoO2(acac)2* → MoO2(acac)* + acac*", "rev-vdW-DF2": [0.04, 12.0, 12.1, 12.2], "r²SCAN+rVV10": [-1.7, 0.09, 11.5, 11.7, 11.8], "optB88-vdW": [-1.32, 0.04, 12.1, 12.2, 12.3], "RPBE": [-0.49, 0.23, 10.1, 10.5, 10.8], "bonds_at_the_saddle": "Mo–O 2.63 Å", "log10_prefactor": 12.5}, {"step": "MoO2(acac)* → MoO(acac)* + O*", "rev-vdW-DF2": [-0.91, 0.22, 10.4, 10.9, 11.3], "r²SCAN+rVV10": [-0.95, 0.3, 9.6, 10.2, 10.7], "optB88-vdW": [-1.0, 0.12, 11.5, 11.8, 12.0], "RPBE": [-1.32, 0.0, 13.0, 13.1, 13.1], "bonds_at_the_saddle": "Mo–O 2.63 Å", "log10_prefactor": 12.9}, {"step": "MoO(acac)* → MoO* + acac*", "rev-vdW-DF2": [0.57, 0.98, 2.5, 4.3, 5.6], "r²SCAN+rVV10": [0.58, 1.04, 1.8, 3.7, 5.1], "optB88-vdW": [0.51, 0.91, 3.1, 4.8, 6.0], "RPBE": [0.62, 1.09, 1.2, 3.3, 4.7], "bonds_at_the_saddle": "Mo–O 2.86 Å", "log10_prefactor": 12.9}, {"step": "MoO* → Mo(s) + O*, as at a kink, with no saddle by assumption", "reaction_energy_eV": {"rev-vdW-DF2": -1.58, "r²SCAN+rVV10": -1.63, "optB88-vdW": -1.51, "RPBE": -1.52}}, {"step": "acac* → CH3C(CH)O* + CH3CO*", "times": "11/3", "rev-vdW-DF2": [-0.4, 0.47, 8.3, 9.2, 9.8], "r²SCAN+rVV10": [-0.48, 0.45, 8.5, 9.3, 9.8], "optB88-vdW": [-0.31, 0.49, 8.1, 9.0, 9.6], "RPBE": [-0.47, 0.41, 8.9, 9.7, 10.2], "bonds_at_the_saddle": "C–C 1.96 Å", "log10_prefactor": 13.3}, {"step": "CH3C(CH)O* → CH3CCH* + O*", "times": "11/3", "rev-vdW-DF2": [-2.28, 0.11, 12.0, 12.1, 12.3], "r²SCAN+rVV10": [-2.43, 0.1, 12.1, 12.3, 12.4], "optB88-vdW": [-2.29, 0.11, 12.0, 12.2, 12.3], "RPBE": [-2.24, 0.18, 11.2, 11.5, 11.7], "bonds_at_the_saddle": "C–O 1.62 Å", "log10_prefactor": 13.1}, {"step": "CH3CCH* → CH2CCH* + H*", "times": "11/3", "rev-vdW-DF2": [0.11, 0.67, 7.2, 8.2, 8.9], "r²SCAN+rVV10": [0.1, 0.7, 6.8, 7.9, 8.6], "optB88-vdW": [0.16, 0.74, 6.4, 7.5, 8.3], "RPBE": [0.22, 0.77, 6.0, 7.2, 8.1], "bonds_at_the_saddle": "C–H 1.64 Å", "log10_prefactor": 14.1}, {"step": "CH2CCH* → CHCCH* + H*", "times": "11/3", "rev-vdW-DF2": [-0.33, 0.69, 7.1, 8.1, 8.8], "r²SCAN+rVV10": [-0.42, 0.66, 7.4, 8.4, 9.1], "optB88-vdW": [-0.25, 0.81, 5.9, 7.1, 8.0], "RPBE": [-0.17, 0.85, 5.4, 6.7, 7.6], "bonds_at_the_saddle": "C–H 1.44 Å", "log10_prefactor": 14.2}, {"step": "CHCCH* → CHC* + CH*", "times": "11/3", "rev-vdW-DF2": [-0.78, 0.51, 7.9, 8.9, 9.5], "r²SCAN+rVV10": [-0.92, 0.51, 8.0, 8.9, 9.6], "optB88-vdW": [-0.83, 0.51, 8.0, 9.0, 9.6], "RPBE": [-0.83, 0.5, 8.1, 9.0, 9.6], "bonds_at_the_saddle": "C–C 1.96 Å", "log10_prefactor": 13.4}, {"step": "CHC* → C2* + H*", "times": "11/3", "rev-vdW-DF2": [-0.15, 1.0, 3.8, 5.5, 6.6], "r²SCAN+rVV10": [-0.21, 1.02, 3.6, 5.3, 6.5], "optB88-vdW": [-0.14, 1.05, 3.3, 5.1, 6.3], "RPBE": [-0.1, 1.05, 3.3, 5.0, 6.3], "bonds_at_the_saddle": "C–H 1.39 Å", "log10_prefactor": 14.3}, {"step": "CH* → C* + H*", "times": "2", "rev-vdW-DF2": [-0.01, 1.11, 2.3, 4.2, 5.5], "r²SCAN+rVV10": [-0.03, 1.18, 1.5, 3.5, 4.9], "optB88-vdW": [0.04, 1.17, 1.6, 3.6, 5.0], "RPBE": [0.16, 1.24, 0.9, 3.0, 4.5], "bonds_at_the_saddle": "C–H 1.53 Å", "log10_prefactor": 13.9}, {"step": "CH3CO* + H* → CH3CHO*", "times": "11/3", "rev-vdW-DF2": [0.57, 0.86, 3.8, 5.5, 6.6], "r²SCAN+rVV10": [0.6, 0.92, 3.3, 5.0, 6.2], "optB88-vdW": [0.55, 0.87, 3.8, 5.4, 6.6], "RPBE": [0.52, 0.82, 4.2, 5.8, 6.9], "bonds_at_the_saddle": "C–H 1.57 Å", "log10_prefactor": 13.1}, {"step": "CH3CHO* → CH3CHO(g)", "times": "11/3", "rev-vdW-DF2": [2.13, 2.13, -4.5, -0.7, 2.0], "r²SCAN+rVV10": [2.4, 2.4, -7.4, -3.1, 0.0], "optB88-vdW": [2.1, 2.1, -4.2, -0.4, 2.3], "RPBE": [1.13, 1.13, 6.1, 8.1, 9.5], "log10_prefactor": 18.1}, {"step": "2 C* → C2*", "rev-vdW-DF2": [-0.13, 1.65, -4.3, -1.3, 0.9], "r²SCAN+rVV10": [-0.1, 1.72, -5.0, -1.9, 0.4], "optB88-vdW": [-0.21, -3.5, -0.6, 1.4], "RPBE": [-0.35, 1.39, -1.5, 1.1, 2.8], "bonds_at_the_saddle": "C–C 2.06 Å", "log10_prefactor": 13.2}, {"step": "C2* + O* → CCO*", "times": "10/3", "rev-vdW-DF2": [2.17, 2.7, -15.2, -10.2, -6.7], "r²SCAN+rVV10": [2.36, 2.87, -17.0, -11.7, -8.0], "optB88-vdW": [2.22, 2.74, -15.7, -10.6, -7.0], "RPBE": [1.98, 2.7, -15.2, -10.2, -6.7], "bonds_at_the_saddle": "C–O 1.58 Å", "log10_prefactor": 13.5}, {"step": "CCO* + CH* → CHC(C)O*", "times": "5/3", "rev-vdW-DF2": [0.78, 1.3, -1.6, 0.8, 2.5], "r²SCAN+rVV10": [0.86, 1.37, -2.3, 0.3, 2.1], "optB88-vdW": [0.8, 1.32, -1.7, 0.7, 2.4], "RPBE": [0.98, 1.48, -3.5, -0.7, 1.2], "bonds_at_the_saddle": "C–C 1.98 Å", "log10_prefactor": 12.3}, {"step": "CHC(C)O* + H* → CH2C(C)O*", "times": "5/3", "rev-vdW-DF2": [-0.09, 0.91, 3.2, 4.9, 6.2], "r²SCAN+rVV10": [-0.02, 1.02, 2.0, 3.9, 5.3], "optB88-vdW": [-0.2, 0.91, 3.2, 5.0, 6.2], "RPBE": [-0.22, 0.92, 3.1, 4.9, 6.1], "bonds_at_the_saddle": "C–H 1.67 Å", "log10_prefactor": 13.0}, {"step": "CH2C(C)O* + CCO* → CH2C(O)CC(C)O*", "times": "5/3", "rev-vdW-DF2": [0.4, 1.05, 1.8, 3.8, 5.2], "r²SCAN+rVV10": [0.35, 1.18, 0.4, 2.6, 4.2], "optB88-vdW": [0.44, 1.03, 2.0, 4.0, 5.3], "RPBE": [0.71, 1.01, 2.2, 4.1, 5.5], "bonds_at_the_saddle": "C–C 1.93 Å", "log10_prefactor": 13.0}, {"step": "CH2C(O)CC(C)O* + H* → CH2C(O)CC(CH)O*", "times": "5/3", "rev-vdW-DF2": [0.36, 0.5, 2.7, 4.2], "r²SCAN+rVV10": [0.43, 1.29, -0.8, 1.6, 3.3], "optB88-vdW": [0.36, 1.18, 0.3, 2.5, 4.1], "RPBE": [0.34, 1.15, 0.7, 2.8, 4.3], "bonds_at_the_saddle": "C–H 1.52 Å", "log10_prefactor": 12.9}, {"step": "CH2C(O)CC(CH)O* + H* → CH3C(O)CC(CH)O*", "times": "5/3", "rev-vdW-DF2": [-0.01, 0.86, 3.8, 5.4, 6.5], "r²SCAN+rVV10": [0.07, 0.98, 2.5, 4.4, 5.7], "optB88-vdW": [-0.07, 0.89, 3.5, 5.2, 6.4], "RPBE": [-0.18, 0.82, 4.2, 5.7, 6.8], "bonds_at_the_saddle": "C–H 1.51 Å", "log10_prefactor": 13.0}, {"step": "CH3C(O)CC(CH)O* + H* → CH3C(O)CC(CH2)O*", "times": "5/3", "rev-vdW-DF2": [0.21, 1.05, 1.7, 3.7, 5.1], "r²SCAN+rVV10": [0.36, 1.2, 0.1, 2.4, 4.0], "optB88-vdW": [0.07, 1.06, 1.7, 3.7, 5.1], "RPBE": [0.0, 1.0, 2.3, 4.2, 5.6], "bonds_at_the_saddle": "C–H 1.62 Å", "log10_prefactor": 13.0}, {"step": "CH3C(O)CC(CH2)O* + H* → CH3C(O)CC(CH3)O*", "times": "5/3", "rev-vdW-DF2": [0.85, 3.9, 5.5, 6.7], "r²SCAN+rVV10": [0.31, 0.93, 3.1, 4.8, 6.1], "optB88-vdW": [0.15, 0.88, 3.6, 5.2, 6.4], "RPBE": [-0.01, 0.84, 4.1, 5.6, 6.8], "bonds_at_the_saddle": "C–H 1.45 Å", "log10_prefactor": 13.0}, {"step": "CH3C(O)CC(CH3)O* + H* → acac*", "times": "5/3", "rev-vdW-DF2": [0.52, 1.01, 2.0, 3.8, 5.2], "r²SCAN+rVV10": [0.54, 0.95, 2.5, 4.3, 5.6], "optB88-vdW": [0.47, 1.07, 1.3, 3.3, 4.7], "RPBE": [0.58, 0.4, 2.5, 4.0], "bonds_at_the_saddle": "C–H 1.56 Å", "log10_prefactor": 12.7}]}, {"dose": "HCOOH", "sum": "1/3 HCOOH(g) + 4/3 C2* + 7/3 O* → 3 CO(g) + 2/3 H*", "steps": [{"step": "HCOOH(g) → HCOOH*", "times": "1/3", "rev-vdW-DF2": [-1.69, 0.0, 5.1, 5.0, 5.0], "r²SCAN+rVV10": [-1.93, 0.0, 5.1, 5.0, 5.0], "optB88-vdW": [-1.72, 0.0, 5.1, 5.0, 5.0], "RPBE": [-0.67, 0.0, 5.1, 5.0, 5.0]}, {"step": "HCOOH* → COOH* + H*", "times": "1/3", "rev-vdW-DF2": [-0.42, 0.42, 10.2, 10.8, 11.2], "r²SCAN+rVV10": [-0.53, 0.41, 10.3, 10.9, 11.3], "optB88-vdW": [-0.34, 0.49, 9.4, 10.1, 10.7], "RPBE": [-0.51, 0.29, 11.6, 12.0, 12.2], "bonds_at_the_saddle": "C–H 1.40 Å", "log10_prefactor": 14.5}, {"step": "COOH* → CO* + OH*", "times": "1/3", "rev-vdW-DF2": [-1.19, 0.37, 9.3, 10.0, 10.4], "r²SCAN+rVV10": [-1.26, 0.44, 8.6, 9.4, 9.9], "optB88-vdW": [-1.26, 0.32, 9.9, 10.4, 10.8], "RPBE": [-1.15, 0.38, 9.2, 9.8, 10.3], "bonds_at_the_saddle": "C–O 1.84 Å", "log10_prefactor": 13.2}, {"step": "C2* → 2 C*", "times": "4/3", "rev-vdW-DF2": [0.13, 1.78, -5.2, -2.0, 0.3], "r²SCAN+rVV10": [0.1, 1.82, -5.6, -2.3, 0.1], "optB88-vdW": [0.21, 1.78, -5.1, -1.9, 0.4], "RPBE": [0.35, 1.74, -4.7, -1.5, 0.7], "bonds_at_the_saddle": "C–C 2.06 Å", "log10_prefactor": 13.7}, {"step": "OH* → H* + O*", "times": "1/3", "rev-vdW-DF2": [-1.12, 0.65, 8.0, 8.9, 9.6], "r²SCAN+rVV10": [-1.17, 0.69, 7.6, 8.6, 9.3], "optB88-vdW": [-1.12, 0.7, 7.4, 8.5, 9.2], "RPBE": [-1.11, 0.64, 8.1, 9.0, 9.7], "bonds_at_the_saddle": "O–H 1.16 Å", "log10_prefactor": 14.6}, {"step": "C* + O* → CO*", "times": "8/3", "rev-vdW-DF2": [1.73, 2.56, -13.8, -9.0, -5.7], "r²SCAN+rVV10": [1.88, 2.79, -16.1, -11.0, -7.4], "optB88-vdW": [1.71, 2.54, -13.5, -8.8, -5.5], "RPBE": [1.4, 2.42, -12.3, -7.8, -4.7], "bonds_at_the_saddle": "C–O 1.88 Å", "log10_prefactor": 13.5}, {"step": "CO* → CO(g)", "times": "3", "rev-vdW-DF2": [1.97, 1.97, -4.7, -1.1, 1.4], "r²SCAN+rVV10": [2.17, 2.17, -6.7, -2.8, -0.1], "optB88-vdW": [1.91, 1.91, -4.0, -0.5, 1.8], "RPBE": [1.45, 1.45, 0.9, 3.5, 5.3], "log10_prefactor": 16.2}]}]}, "competing_reactions": {"fastest_steps_of_each_reactant_and_ligand": {"MoO2(acac)2*": [{"step": "MoO2(acac)2* → MoO2(acac)* + acac*", "values": "as above"}, {"step": "MoO2(acac)2* → MoO(acac)2* + O*", "rev-vdW-DF2": [10.6, 10.9, 11.2], "r²SCAN+rVV10": [-1.76, 0.24, 10.1, 10.5, 10.8], "optB88-vdW": [-1.47, 0.2, 10.5, 10.8, 11.1], "RPBE": [-0.64, 0.46, 7.7, 8.5, 9.1], "bonds_at_the_saddle": "Mo–O 2.32 Å", "log10_prefactor": 12.6}, {"step": "MoO2(acac)2* → MoO2(CH3C(O)CC(CH3)O)(acac)* + H*", "rev-vdW-DF2": [7.8, 8.7, 9.3], "r²SCAN+rVV10": [-1.36, 0.68, 6.9, 7.9, 8.6], "optB88-vdW": [-0.97, 0.68, 6.9, 7.9, 8.7], "RPBE": [0.07, 0.7, 6.6, 7.7, 8.5], "bonds_at_the_saddle": "C–H 1.57 Å", "log10_prefactor": 13.9}, {"step": "MoO2(acac)2* → MoO2(acac)2(g)", "rev-vdW-DF2": [6.0, 6.0, -42.7, -31.5, -23.7], "r²SCAN+rVV10": [6.67, 6.67, -49.8, -37.4, -28.7], "optB88-vdW": [5.95, 5.95, -42.2, -31.1, -23.3], "RPBE": [2.74, 2.74, -8.0, -2.9, 0.7], "log10_prefactor": 21.3}], "HCOOH*": [{"step": "HCOOH* → HCO* + OH*", "rev-vdW-DF2": [-1.5, 0.25, 11.0, 11.5, 11.7], "r²SCAN+rVV10": [-1.63, 0.28, 10.7, 11.2, 11.5], "optB88-vdW": [-1.49, 0.22, 11.3, 11.7, 12.0], "RPBE": [-1.39, 0.21, 11.4, 11.8, 12.0], "bonds_at_the_saddle": "C–O 1.89 Å", "log10_prefactor": 13.7}, {"step": "HCOOH* + O* → HCOO* + OH*", "rev-vdW-DF2": [-0.02, 0.26, 11.0, 11.3, 11.5], "r²SCAN+rVV10": [-0.07, 0.23, 11.4, 11.6, 11.8], "optB88-vdW": [0.0, 0.32, 10.4, 10.8, 11.1], "RPBE": [0.04, 0.33, 10.3, 10.7, 11.0], "bonds_at_the_saddle": "O–H 1.27 Å, H–O 1.19 Å", "log10_prefactor": 13.6}, {"step": "HCOOH* → COOH* + H*", "values": "as above"}, {"step": "HCOOH* → HCOOH(g)", "rev-vdW-DF2": [1.69, 1.69, 0.1, 3.2, 5.3], "r²SCAN+rVV10": [1.93, 1.93, -2.5, 1.0, 3.5], "optB88-vdW": [1.72, 1.72, -0.2, 2.9, 5.0], "RPBE": [0.67, 0.67, 11.0, 12.1, 12.9], "log10_prefactor": 18.0}], "acac*": [{"step": "acac* → CH3CCHC(CH3)O* + O*", "rev-vdW-DF2": [-1.75, 0.35, 10.2, 10.7, 11.1], "r²SCAN+rVV10": [-1.87, 0.32, 10.5, 11.0, 11.3], "optB88-vdW": [-1.69, 0.42, 9.4, 10.1, 10.6], "RPBE": [0.46, 9.0, 9.7, 10.2], "bonds_at_the_saddle": "C–O 1.85 Å", "log10_prefactor": 13.8}, {"step": "acac* → CH3C(O)CC(CH3)O* + H*", "rev-vdW-DF2": [-0.52, 0.48, 9.3, 10.0, 10.5], "r²SCAN+rVV10": [-0.54, 0.42, 10.0, 10.6, 11.0], "optB88-vdW": [-0.47, 0.6, 8.1, 9.0, 9.6], "RPBE": [-0.58, 0.58, 8.3, 9.2, 9.8], "bonds_at_the_saddle": "C–H 1.56 Å", "log10_prefactor": 14.3}, {"step": "acac* + HCOOH* → Hacac* + HCOO*", "rev-vdW-DF2": [0.1, 0.46, 8.6, 9.3, 9.7], "r²SCAN+rVV10": [0.05, 0.5, 8.2, 9.0, 9.5], "optB88-vdW": [0.25, 0.51, 8.1, 8.9, 9.4], "RPBE": [0.2, 0.62, 6.9, 7.9, 8.5], "bonds_at_the_saddle": "O–H 1.44 Å, O–H 1.11 Å", "log10_prefactor": 13.3}]}, "the_precursor_alone": {"about": "One dose and purge of the precursor on the clean face at 400 °C, in rev-vdW-DF2's simulation.", "gases_given_off_less_taken_up_per_nm2": {"H2(g)": 6.5, "MoO2(acac)2(g)": -0.93, "CO(g)": 0.32}, "left_on_each_nm2": {"O*": 5.2, "C2*": 4.1, "C*": 0.69}, "one_of_its_routes": "MoO2(acac)2(g) → Mo(s) + 7 H2(g) + 5 C2* + 6 O*", "steps": [{"step": "MoO2(acac)2(g) → MoO2(acac)2*", "values": "as above"}, {"step": "MoO2(acac)2* → MoO2(acac)* + acac*", "values": "as above"}, {"step": "MoO2(acac)* → MoO(acac)* + O*", "values": "as above"}, {"step": "MoO(acac)* → MoO* + acac*", "values": "as above"}, {"step": "acac* → CH3C(O)CC(CH3)O* + H*", "times": "2", "values": "as above"}, {"step": "CH3C(O)CC(CH3)O* → CH3CCC(CH3)O* + O*", "times": "2", "rev-vdW-DF2": [-1.7, 0.3, 9.8, 10.3, 10.7], "r²SCAN+rVV10": [-1.89, 0.22, 10.7, 11.1, 11.3], "optB88-vdW": [0.32, 9.7, 10.2, 10.6], "RPBE": [-1.64, 0.47, 8.0, 8.9, 9.4], "bonds_at_the_saddle": "C–O 1.88 Å", "log10_prefactor": 13.0}, {"step": "CH3CCC(CH3)O* → CH3CCCCH3* + O*", "times": "2", "rev-vdW-DF2": [-1.42, 0.23, 10.9, 11.2, 11.5], "r²SCAN+rVV10": [-1.5, 0.27, 10.5, 11.0, 11.3], "optB88-vdW": [-1.4, 0.22, 11.0, 11.3, 11.6], "RPBE": [-1.36, 0.24, 10.8, 11.2, 11.5], "bonds_at_the_saddle": "C–O 1.80 Å", "log10_prefactor": 13.3}, {"step": "CH3CCCCH3* → CH3CCCCH2* + H*", "times": "2", "rev-vdW-DF2": [-0.1, 0.6, 7.8, 8.7, 9.3], "r²SCAN+rVV10": [-0.15, 0.62, 7.5, 8.5, 9.1], "optB88-vdW": [-0.08, 0.67, 7.0, 8.0, 8.8], "RPBE": [-0.01, 0.68, 6.9, 8.0, 8.7], "bonds_at_the_saddle": "C–H 1.60 Å", "log10_prefactor": 13.9}, {"step": "CH3CCCCH2* → CH3CCCCH* + H*", "times": "2", "rev-vdW-DF2": [-0.72, 0.41, 9.8, 10.4, 10.7], "r²SCAN+rVV10": [-0.86, 0.34, 10.6, 11.0, 11.2], "optB88-vdW": [-0.63, 0.53, 8.5, 9.3, 9.8], "RPBE": [-0.56, 0.56, 8.2, 9.0, 9.6], "bonds_at_the_saddle": "C–H 1.46 Å", "log10_prefactor": 13.9}, {"step": "CH3CCCCH* → CH2CCCCH* + H*", "times": "2", "rev-vdW-DF2": [0.05, 0.62, 7.6, 8.5, 9.2], "r²SCAN+rVV10": [0.02, 0.64, 7.3, 8.3, 9.0], "optB88-vdW": [0.07, 0.69, 6.9, 7.9, 8.7], "RPBE": [0.15, 0.73, 6.5, 7.6, 8.4], "bonds_at_the_saddle": "C–H 1.58 Å", "log10_prefactor": 14.0}, {"step": "CH2CCCCH* → CHCCCCH* + H*", "times": "2", "rev-vdW-DF2": [-0.5, 0.52, 8.6, 9.3, 9.8], "r²SCAN+rVV10": [-0.64, 0.45, 9.3, 9.9, 10.3], "optB88-vdW": [-0.39, 0.67, 7.0, 8.0, 8.7], "RPBE": [-0.34, 0.69, 6.8, 7.8, 8.5], "bonds_at_the_saddle": "C–H 1.46 Å", "log10_prefactor": 13.8}, {"step": "CHCCCCH* → CHCCC* + CH*", "times": "2", "rev-vdW-DF2": [-0.7, 0.53, 8.0, 9.0, 9.6], "r²SCAN+rVV10": [-0.81, 0.53, 8.1, 9.0, 9.7], "optB88-vdW": [-0.76, 0.51, 8.2, 9.1, 9.7], "RPBE": [-0.75, 0.52, 8.1, 9.0, 9.7], "bonds_at_the_saddle": "C–C 1.97 Å", "log10_prefactor": 13.6}, {"step": "CHCCC* → CHC* + C2*", "times": "2", "rev-vdW-DF2": [-0.93, 0.56, 7.3, 8.3, 9.0], "r²SCAN+rVV10": [-1.02, 0.61, 6.8, 7.9, 8.7], "optB88-vdW": [-0.99, 0.56, 7.4, 8.4, 9.1], "RPBE": [-0.98, 0.57, 7.2, 8.2, 9.0], "bonds_at_the_saddle": "C–C 1.91 Å", "log10_prefactor": 13.3}, {"step": "CHC* → C2* + H*", "times": "2", "values": "as above"}, {"step": "MoO* → Mo(s) + O*, as at a kink, with no saddle by assumption", "values": "as above"}, {"step": "CH* → C* + H*", "times": "2", "values": "as above"}, {"step": "2 C* → C2*", "values": "as above"}, {"step": "2 H* → H2*, with no saddle by assumption", "times": "7", "note": "Many starts of H2* fell apart as they relaxed on the learned potential PET-MAD, so the simulation lets it split and rejoin with no saddle, beside any path that has one. DFT didn't test that.", "reaction_energy_eV": {"rev-vdW-DF2": 1.01, "r²SCAN+rVV10": 1.13, "optB88-vdW": 0.99, "RPBE": 0.95}}, {"step": "H2* → H2(g)", "times": "7", "rev-vdW-DF2": [0.4, 0.4, 10.5, 11.1, 11.6], "r²SCAN+rVV10": [0.49, 0.49, 9.5, 10.3, 10.9], "optB88-vdW": [0.35, 0.35, 11.0, 11.6, 11.9], "RPBE": [0.21, 0.21, 12.6, 12.8, 13.0], "log10_prefactor": 14.7}]}, "by_thermodynamics": {"about": "Each reactant's most favourable overall reaction by itself or with the film, whatever its rate, among the calculated solids and this network's gases, by rev-vdW-DF2's free energy at 300 °C.", "MoO2(acac)2": {"reaction": "22 Mo(s) + MoO2(acac)2(g) → 10 Mo2C(s) + 3 MoO2(s) + 7 H2(g)", "electronic energy, and free energy at 200, 300 and 400 °C with each gas at 1 bar, in eV": {"rev-vdW-DF2": [-9.83, -14.19, -14.71, -15.26], "r²SCAN+rVV10": [-9.15, -13.51, -14.02, -14.58], "optB88-vdW": [-9.86, -14.22, -14.74, -15.29], "RPBE": [-4.79, -9.15, -9.66, -10.22]}, "agreement": "The functionals agree on the sign at 300 °C, where they differ by up to 5.08 eV, or 38% of its mean size."}, "HCOOH": {"reaction": "3 Mo(s) + HCOOH(g) → Mo2C(s) + MoO2(s) + H2(g)", "electronic energy, and free energy at 200, 300 and 400 °C with each gas at 1 bar, in eV": {"rev-vdW-DF2": [-2.92, -2.76, -2.68, -2.61], "r²SCAN+rVV10": [-3.05, -2.89, -2.81, -2.74], "optB88-vdW": [-3.18, -3.03, -2.95, -2.87], "RPBE": [-1.71, -1.56, -1.48, -1.4]}, "agreement": "The functionals agree on the sign at 300 °C, where they differ by up to 1.47 eV, or 59% of its mean size."}}, "decomposition_in_the_gas": {"method": "Single points in Gaussian bases in our DFT code, on PBE0-D3(BJ) structures, for the single steps that a search with the learned potential OrbMol-v2 found likeliest. Saddles have transition-state theory's rates, and bonds that break without one a ceiling, from rejoining at every collision. The rates are for 10 Pa of the vapour in 100 Pa of N2, and are forward ones alone, so less is lost where the products rejoin. Surfaces, chains and routes of several steps aren't counted, and can be far faster. Against 5 measured rates of silanes' and aluminium alkyls' eliminations at high pressure, the rates were off by a mean factor of 18.1 in ωB97M-V, 19.8 in PBE0-D3(BJ) and 86.0 in r²SCAN-D4. As free-energy barriers, in ωB97M-V, 8 differences between them of over 0.2 eV (0.68 on average) were 29% off, and 100% had the right sign. So ωB97M-V missed our pass mark (tenfold, with differences under 50% off and 85% right in sign). No transition metal's rate was checked, nor the slowing at low pressure. These rates aren't in the simulation.", "MoO2(acac)2": {"fastest_at_400_°C": "MoO2(acac)2 → MoO2(CH3C(O)CHC(CH2)O) + Hacac", "log10 of the calculated channels' forward rate per second at 200, 300 and 400 °C": {"ωB97M-V": [-7.6, -4.1, -1.4], "PBE0-D3(BJ)": [-6.2, -2.9, -0.6], "r²SCAN-D4": [-5.9, -2.7, -0.4], "ωB97M(2)": [-8.1, -4.5, -2.0], "CCSD(T)": [-8.0, -4.4, -1.9]}}, "HCOOH": {"fastest_at_400_°C": "HCOOH → H2O + CO", "log10 of the calculated channels' forward rate per second at 200, 300 and 400 °C": {"ωB97M-V": [-18.4, -13.1, -9.4], "PBE0-D3(BJ)": [-18.0, -12.8, -9.1], "r²SCAN-D4": [-16.7, -11.7, -8.2], "ωB97M(2)": [-18.3, -13.0, -9.3], "CCSD(T)": [-18.4, -13.1, -9.3]}}}}, "simulated_growth": {"about": "Simulated every 25 °C. Growth is the metal's atoms a nm² in the last cycle, and counts from 0.15. It's unlimited, as in chemical vapour deposition, if it's over 30 or if a dose of the precursor by itself still deposits over a quarter as much after 200 to 1,900 s of it, on the shared steps, which lack any traps or routes that this cycle's add. That deposit may then still be changing, by tenfold or more. What one reactant deposits otherwise is named at about that share, and etching is a net loss of the metal. Such rates assume an endless supply of gas. Self-limited growth needn't be saturated, since the cycle may clear the residues that stop a reactant by itself. A window is where growth is self-limited, the metal's share of the deposit is within 9 at.% of the film's, the precursor doesn't go on depositing with its residues, and no foreign solid is named. One is named only if it's favoured at the end of every dose (in unlimited growth, of the precursor's), among the elements and the incomplete set of compounds, nearly all binary, that were calculated. The face also has to hold over one atom a nm² of each of its foreign elements, even if only in whole ligands, so a solid may be favoured within a window too. Of several, the one that gains most for each of its atoms is named, though another may be more stable. All four functionals put every checked deposition from a halide, a carbonyl or RuO4 too far uphill, by about half of its enthalpy's mean size, so a lack of growth, or etching, may be false even where they agree.", "doubt": "The precursor's carbon has no sink in the model's main runs, so any that stays shuts the face, and limits the growth by assumption. A lack of deposition by the precursor alone, or a window's upper end, is therefore no sign that it's stable. In the other limit, if its carbon can also become graphite with no barrier, which may be too easy, the precursor alone first goes on depositing at 625 °C in rev-vdW-DF2. Only bare C atoms and chains become graphite, so any other fragments can jam the face, and delay that by over 100 K. Near or below the simulated amounts of O*, DFT's layers rebuild the face or react, so their saturation is unsure, and a real face may go on reacting.", "rev-vdW-DF2": {"outcomes": {"50 to 375 °C": "no growth of Mo, with solid C favoured", "400 to 650 °C": "no growth of Mo, with solid MoO2 favoured"}, "°C": [100, 150, 200, 250, 300, 350, 400], "Mo in a cycle": [0, 0, 0, 0, 0, 0, 0], "Mo from the precursor alone, with no sink for its carbon": [0, 0, 0, 0, 0, 0, 0], "where_the_layer_swings_from_cycle_to_cycle_so_that_the_last_ones'_mean_is_given": "275 to 300 °C", "C left in broken ligands by its first dose": [5.0, 6.1, 9.4, 9.3, 9.2, 9.0, 9.0], "at_400_°C_where_the_cycles_give_no_growth": {"left_on_each_nm2": {"O*": 14}}}, "r²SCAN+rVV10": {"outcomes": {"50 to 425 °C": "no growth of Mo, with solid C favoured", "450 to 650 °C": "no growth of Mo, with solid MoO2 favoured"}, "°C": [100, 150, 200, 250, 300, 350, 400], "Mo in a cycle": [0, 0, 0, 0, 0, 0, 0], "Mo from the precursor alone, with no sink for its carbon": [0, 0, 0, 0, 0, 0, 0], "Mo from the precursor alone, if its residues can form solids, and its carbon graphite, with no barrier": [0, 0.014, 0.014, 0, 0, 0, 0], "where_the_layer_swings_from_cycle_to_cycle_so_that_the_last_ones'_mean_is_given": "300 to 325 °C", "C left in broken ligands by its first dose": [5.1, 5.8, 9.4, 9.3, 9.3, 9.1, 9.0], "at_400_°C_where_the_cycles_give_no_growth": {"left_on_each_nm2": {"O*": 10, "C2*": 2.0, "C*": 0.21}}}, "optB88-vdW": {"outcomes": {"50 to 350 °C": "no growth of Mo, with solid C favoured", "375 °C": "no growth of Mo", "400 to 650 °C": "no growth of Mo, with solid MoO2 favoured"}, "°C": [100, 150, 200, 250, 300, 350, 400], "Mo in a cycle": [0, 0, 0, 0, 0, 0, 0], "Mo from the precursor alone, with no sink for its carbon": [0, 0, 0, 0, 0, 0, 0], "Mo from the precursor alone, if its residues can form solids, and its carbon graphite, with no barrier": [0, 0.0066, 0, 0, 0, 0], "where_the_layer_swings_from_cycle_to_cycle_so_that_the_last_ones'_mean_is_given": "175 to 250 °C", "C left in broken ligands by its first dose": [5.7, 9.7, 9.6, 9.3, 9.1, 8.8, 8.9], "at_400_°C_where_the_cycles_give_no_growth": {"left_on_each_nm2": {"O*": 14}}}, "RPBE": {"outcomes": {"50 to 350 °C": "no growth of Mo, with solid C favoured", "375 to 625 °C": "no growth of Mo", "650 °C": "etching"}, "°C": [100, 150, 200, 250, 300, 350, 400], "Mo in a cycle": [0, 0, 0, 0, 0, 0, 0], "Mo from the precursor alone, with no sink for its carbon": [0, 0, 0, 0, 0, 0, 0], "Mo from the precursor alone, if its residues can form solids, and its carbon graphite, with no barrier": [0, 0, 0, 0, 0, 0, 0], "C left in broken ligands by its first dose": [5.4, 7.1, 6.7, 5.6, 4.7, 4.5, 4.4], "at_400_°C_where_the_cycles_give_no_growth": {"left_on_each_nm2": {"O*": 14}}}, "rev-vdW-DF2, if every adsorbate crowds every other": {"50 to 300 °C": "no growth of Mo, with solid C favoured", "325 to 350 °C": "no growth of Mo", "375 to 650 °C": "no growth of Mo, with solid MoO2 favoured"}}, "one_simulated_cycle": {"about": "Cycle 100 of rev-vdW-DF2's simulation at 400 °C, on each nm². Only the largest amounts are given.", "doses": [{"dose": "MoO2(acac)2", "gases_given_off_less_taken_up": {}, "left_after_its_purge": {"O*": 14}}, {"dose": "HCOOH", "left_after_its_purge": {"O*": 14}}]}, "simulated_window_up_to_400_°C": {"rev-vdW-DF2": "none", "r²SCAN+rVV10": "none", "optB88-vdW": "none", "RPBE": "none", "agreement": "No functional has one.", "rev-vdW-DF2, if every adsorbate crowds every other": "none"}}